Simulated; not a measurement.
{"formula": "YRh2B2", "space_group": "I4/mmm", "property": "optical response and colour of a metal", "method": {"name": "r²SCAN", "program": "dft", "known_error": "In our tests on 21 metals, its reflectance near 633 nm missed the measured one by 4 percentage points in the median, but by 19 to 28 in copper, TiN and AuAl₂, and in an earlier test by 38 in VN."}, "notes": ["The spectrum is that of independent particles, without local fields or spin–orbit coupling. The free electrons' damping isn't calculated, but taken as 0.1 eV. The transitions between bands are smeared by 0.1 eV, and their lifetimes, which would smooth peaks and dips, are left out.", "A reflectance is a flat surface's at normal incidence, and the colour is that of its mirror reflection in daylight. They and ε are means over polarisations. The film is free-standing and has that mean ε, and the sunlight is AM1.5G. The sphere is far smaller than the wavelength, and a value for a range is a mean over photon energy.", "The lowest plasmon is taken as the first energy at which ε₁ rises through zero with an ε₂ under 2, or under 5 if that zero is sharp. The strongest peak of energy loss can lie far higher. Over 8 eV ε₁ often grazes zero, so the plasmon can be many eV wide, and another zero could have counted. Its energy hasn't been tested against measurement."], "caution": "The crystal's structure or ground state is in some doubt; see the notes after the results.", "structure": {"cell": {"a": 3.811, "c": 9.45}, "sites": [["Y", "2a", 0, 0, 0], ["Rh", "4d", 0, 0.5, 0.25], ["B", "4e", 0, 0, 0.3545]], "relaxed_in": "r²SCAN", "starting_structure": "a calculated one from the Alexandria database"}, "values": {"unscreened_plasma_energy_of_free_electrons_eV": 5.04, "least_unscreened_plasma_energy_over_polarisations_eV": 4.51, "polarisation_of_plasmon_and_onset": "along c", "lowest_plasmon_eV": 14.46, "interband_onset_eV": null, "reflectance_percent": {"450 nm": 43, "550 nm": 45, "633 nm": 48, "650 nm": 49}, "permittivity_at_633_nm": {"ε1": 2.5, "ε2": 16}, "interband_ε2": {"0.5 eV": 14, "0.75 eV": 17, "1 eV": 19, "1.25 eV": 19, "1.5 eV": 13, "2 eV": 15, "3 eV": 11, "5 eV": 7.2}, "colour_CIELAB": {"L*": 73, "a*": 1, "b*": 3, "C*": 3}, "sunlight_absorbed_by_an_opaque_piece_percent": 47, "daylight_through_a_10_nm_film_percent": 31, "width_of_hyperbolic_range_eV": 0.0, "absorption_of_a_small_sphere_in_water_um2_per_um3": {"400 to 700 nm": 18, "700 to 1350 nm": 7.3}, "mean_interband_ε2_from_800_to_2500_nm": 17}, "ground_state": {"method": "r²SCAN", "program": "dft", "energy_above_hull_meV_per_atom": 39, "magnetic_order": "none"}, "notes_on_the_results": {"notes": ["The free electrons' plasma energy is 5.04 eV (4.5 across c and 6.0 along c). The plasmon is given for light polarised along c, where the crystal conducts best. That polarisation's ε₁ first rises through zero at 2.10 eV, but with an ε₂ of 8.0 that is too damped to count as a plasmon. The lowest zero that is sharp, or has little loss, is the plasmon at 14.46 eV.", "Up to 8 eV, the mean ε₂ of the transitions between bands has local peaks of 19 at 1.1 eV, 16 at 1.9 eV and 8.4 at 6.2 eV. For light polarised along c, the ε₂ of the transitions between bands is already over 1 at 0.3 eV, the lowest energy that is looked at, so no onset is given. A clear window, in which it stays under 1 just above the plasmon, is looked for only where the plasmon lies under 5 eV.", "At 633 nm, by axis, ε is 4.6 + 20i across c and −1.7 + 7.8i along c. Depending on the polarisation, it reflects 51% across c and 43% along c, a contrast of 7 points by the unrounded values.", "Between 0.5 and 5 eV, a small sphere of it in water absorbs with its most prominent peak at 4.64 eV, where its cross-section for each volume is 54 μm² per μm³ and ε is −1.4 + 6.4i for the polarisation that absorbs most. The sphere's plasmon needs ε₁ near −3.5 and a small ε₂.", "From 1.06 eV to 2.09 eV, ε₁ is negative for one polarisation and positive for another, and that is the widest of several such stretches. But to count as hyperbolic it has to be larger in size than ε₂ in both, and no such range is 0.05 eV wide. Within that stretch it comes nearest at 1.64 eV, where ε is 8.0 + 17i across c and −6.7 + 9.0i along c.", "The remaining notes are on the crystal's structure and ground state.", "Another structure of this formula, one built by analogy with a form of YIr₂B₂, in space group Fddd, lies 15 meV per atom below the crystal."]}, "run_times": {"this_property": ["r²SCAN single point with independent-particle optics (5 atoms, 864 k-points, 65 bands, k·p interpolation between the k-points): 26 s on 4 vCPUs (AMD EPYC)."]}}